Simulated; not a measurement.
{"material": "amorphous Al₇₆B₁₈Si₆ oxide", "nominal_atomic_percent": {"Al": 30.04, "B": 7.11, "O": 60.47, "Si": 2.37}, "how_its_cells_were_made": "The learned potential PET-MAD-S 1.6 cooled 6 melts of about 99 atoms (starting temperature 3200 to 3700 K) at 87 to 100 K/ps, with its pressure corrected to DFT's, to 45% of their starting temperature, and then to 300 K in a few ps. VASP, in r²SCAN+rVV10 without spin, then relaxed each glass's atoms and volume at 0 K. Springs kept the hot anions from pairing. So fast a quench leaves more disorder than a real glass has, and the composition may really crystallise or unmix.", "cell": "Number 6 of 6. One cell's values scatter about the glass's.", "atoms_in_the_cell": {"Al": 31, "B": 7, "O": 61, "Si": 2}, "structure": {"method": "A learned potential's quench, last relaxed in r²SCAN+rVV10 by our DFT code.", "cubic_cell_side_angstrom": 10.254, "positions_angstrom": {"Al": [[9.5, 0.7, 0.79], [5.58, 7.88, 5.26], [2.85, 0.7, 4.17], [0.4, 3.73, 7.58], [10.05, 0.04, 4.09], [2.32, 5.34, 5.84], [6.4, 9.68, 0.44], [1.24, 8.81, 6.15], [2.21, 5.6, 9.25], [4.94, 2.16, 9.53], [8.69, 8.42, 9.36], [7.26, 6.6, 1.38], [3.41, 3.32, 3.81], [4.52, 4.3, 0.88], [9.89, 1.06, 6.94], [4.72, 6.96, 0.38], [5.07, 3.37, 6.37], [6.74, 0.16, 7.71], [3.71, 7.4, 7.59], [3.68, 9.68, 9.57], [4.42, 8.78, 2.96], [1.7, 2.86, 0.13], [7.41, 9.46, 2.75], [3.83, 6.22, 3.15], [1.59, 9.38, 1.86], [8.52, 7.41, 4.4], [7.26, 3.19, 1.53], [0.47, 2.9, 4.71], [1.14, 10.2, 9.2], [8.3, 5.86, 8.78], [2.88, 1.67, 7.3]], "B": [[8.18, 9.5, 5.43], [10.07, 6.71, 7.33], [5.77, 2.18, 3.93], [6.03, 5.94, 7.26], [4.12, 9.79, 6.15], [1.16, 7.05, 0.62], [0.88, 4.85, 1.79]], "O": [[5.86, 3.17, 0.43], [5.06, 0.41, 10.04], [1.04, 3.54, 1.6], [0.8, 7.86, 1.62], [8.57, 5.73, 4.57], [4.13, 8.02, 9.19], [8.17, 0.06, 6.61], [7.94, 10.16, 1.26], [3.02, 9.88, 2.77], [6.04, 4.67, 6.86], [9.53, 8.75, 5.12], [5.12, 6.88, 6.62], [0.79, 7.07, 6.47], [5.72, 5.67, 1.24], [3.04, 8.72, 6.64], [1.39, 4.03, 9.04], [0.16, 5.45, 2.78], [3.43, 0.78, 5.89], [9.36, 3.3, 3.73], [0.89, 4.24, 5.85], [6.75, 1.82, 8.52], [6.77, 6.48, 8.21], [4.59, 9.27, 4.85], [9.22, 2.47, 7.93], [7.89, 4.26, 9.28], [5.21, 9.84, 7.08], [1.49, 5.69, 0.88], [6.0, 2.39, 5.26], [5.23, 7.16, 3.74], [6.67, 2.39, 2.94], [3.82, 5.51, 9.98], [1.36, 7.19, 9.52], [0.17, 0.2, 2.34], [4.4, 1.88, 3.59], [3.81, 4.51, 2.58], [3.47, 2.84, 0.2], [8.48, 6.85, 0.03], [2.24, 9.59, 0.27], [8.42, 2.23, 0.39], [7.28, 8.31, 5.4], [3.61, 3.96, 5.47], [9.14, 7.54, 7.89], [8.12, 10.23, 4.15], [9.99, 1.39, 5.24], [5.76, 9.7, 2.33], [0.69, 1.47, 10.11], [4.32, 2.58, 7.82], [3.71, 7.47, 1.84], [7.96, 4.81, 2.07], [9.84, 9.6, 9.89], [7.26, 9.44, 9.07], [0.55, 9.87, 7.46], [1.97, 2.3, 3.97], [6.2, 7.93, 0.62], [2.78, 0.47, 8.53], [9.78, 5.38, 7.75], [7.92, 7.72, 2.76], [2.68, 6.26, 4.44], [1.45, 9.8, 4.68], [2.8, 5.88, 7.52], [1.22, 2.16, 7.17]], "Si": [[8.03, 2.71, 9.07], [9.03, 4.79, 3.34]]}}, "density": {"method": "The volume that VASP's r²SCAN+rVV10 gave after the learned potential's quench.", "known_error": "It was 4% from the measured density (root mean square) in 45 oxide glasses and dense films.", "g_per_cm3": 2.99}, "thermal_conductivity": {"method": "Calculated by the harmonic theory of Allen and Feldman, in r²SCAN+rVV10 without spin, by our plane-wave PAW DFT code. That relaxed the cell's atoms again at its volume, to 0.003 eV/Å, and found its force constants by perturbation theory, at 500 eV and Γ. They were interpolated to 4×4×4 wavevectors, with the long-ranged forces of the Born charges. A mode's diffusivity sums its couplings to the others by the heat flux, and we gave that sum's delta function a Gaussian's standard deviation of 1.6 meV, which is four spacings of the lower half of the modes. The modes have Bose–Einstein statistics, and the structure is frozen at every temperature. Anharmonicity, the long free paths of sound waves, any electrons' heat and a film's interfaces are left out.", "known_error": "It usually reads low, and it failed its check on films. For about 55 bulk oxide glasses at room temperature, it gave a median 0.8 of the measured value, and 0.65 to 1.1 for eight in ten. About a quarter of those were measured as diffusivities, which we multiplied by our own heat capacities. For 19 oxide and nitride films the median was 0.8 too, but that range was 0.5 to 1.6, and it predicted the changes between one laboratory's films no better than assuming none. In–Zn and In–Ga–Zn oxides read 0.45 to 0.75, and no oxide of Hf or Zr could be checked. Other temperatures are nearly unchecked, and the cold values can be much lower still, as Si₃N₄'s was at 100 K.", "at_300_k_w_per_m_k": 1.22, "along_x_y_and_z_at_300_k_w_per_m_k": [1.2, 1.26, 1.19], "by_temperature_w_per_m_k": {"100 K": 0.467, "150 K": 0.736, "200 K": 0.945, "250 K": 1.1, "300 K": 1.22, "400 K": 1.37, "500 K": 1.46, "600 K": 1.52}}, "dielectric_response": {"method": "Perturbation theory in r²SCAN+rVV10 by our DFT code, on a shifted 2×2×2 mesh, with the ions' part from the harmonic modes at Γ. One soft mode can dominate that part in a cell.", "known_error": "These weren't themselves checked against measurements. In 356 oxide cells both constants were a median 2% above those of a method in VASP, whose static constant erred by about 25% against measured oxides. That one was 1.6 to 1.8 times too high for five of nine films with much La or Zr, and only 0.4 to 0.6 of the four highest measured constants, those of Nb₂O₅, SrTa₂O₆, LaLuO₃ and a bismuth borate.", "electronic_dielectric_constant": 2.71, "static_dielectric_constant": 7.12, "mean_born_charges_e": {"Al": 2.78, "B": 2.21, "O": -1.77, "Si": 3.17}}, "run_times": ["r²SCAN+rVV10 relaxation, perturbation theory with a field and Allen–Feldman sums in our DFT code (101 atoms): 402 s on 16 vCPUs (AMD EPYC)."]}